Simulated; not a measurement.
{"formula": "Li3Mg2MoO6", "space_group": "C2/m", "property": "orbital make-up of the electronic states", "method": {"name": "r²SCAN+U (U = 2.7 eV on Mo), with Löwdin's projections of the states", "program": "our DFT code", "known_error": "In our tests on eleven compounds of Cr to Ni, VASP's U, which acts on other orbitals than our DFT code's, gave the d states 1 to 9 points more of the valence edge, in one made the lowest empty state another band's, and moved the d states' centre up by up to 0.4 eV and the anion's p down by up to 0.6 in the five where those were compared, while another choice of orbitals often changes a share by 10 to 60% of itself."}, "notes": ["Our DFT code projects the states on free atoms' orbitals, made orthogonal by Löwdin's method, and our own script averages over energy, so counts and shares are approximate.", "A shell's centre is the mean energy of the middle 80% of its filled states, over all its element's atoms, and its marks are the means around their 10% and 90% points. Its count includes its share of the bonds, so a formally empty shell has one too.", "What a shell has below the lowest energy that is counted, as in the 2s bands of N, O and F, is left out, so its count can be short.", "Energies are from the valence-band top, and states are counted down to −12 eV. A shell may have gaps between its marks, so its centre is a mean and needn't be a level. Weight in a distant band can pull a mark far out, and the centre too.", "The U lowers the filled states of the shell that it acts on and raises the empty ones, so these figures depend on its size.", "The shares of the highest filled and the lowest empty state are means over any states that are degenerate with them. Those within 0.3 eV can differ, since a flatter band nearby can outweigh that state.", "The rest of the states lies in shells that aren't named, such as most elements' outer s, or in no orbital, as between the atoms. Most metals' empty p shells aren't projected on, so their neighbours' counts and shares take in part of that weight.", "The remaining notes are on the crystal's structure and ground state.", "The gap in r²SCAN+U may be too narrow, but a U on Mo or W can also open a gap in a crystal that is really a metal.", "r²SCAN+U can choose the wrong magnetic order, or give one to a crystal that really has none.", "A U can give moments to a compound with one d electron that really has none, as it does the metal SrVO₃, and VO₂, whose ions really pair."], "caution": "The crystal's structure or ground state is in some doubt; see the notes after the results.", "structure": {"cell": {"a": 5.121, "b": 9.021, "c": 5.085, "beta": 108.82}, "sites": [["Li", "2a", 0, 0, 0], ["Li", "4g", 0, 0.3205, 0], ["Mg", "4h", 0, 0.1703, 0.5], ["Mo", "2d", 0, 0.5, 0.5], ["O", "4i", 0.2595, 0, 0.72], ["O", "8j", 0.2374, 0.3384, 0.7341]], "relaxed_in": "r²SCAN+U (U = 2.7 eV on Mo)", "starting_structure": "a calculated one from the Alexandria database"}, "values": {"filled_shells": {"Mo 4d": {"electrons_per_atom": 3.5, "centre_eV": -4.92, "lower_mark_eV": -6.3, "upper_mark_eV": -0.7}, "O 2p": {"electrons_per_atom": 5.2, "centre_eV": -3.44, "lower_mark_eV": -5.7, "upper_mark_eV": -2.0}}, "shares_within_0.3_eV_of_the_valence_band_top_percent": {"Mo 4d": 47, "O 2p": 47, "the rest": 6}, "shares_within_0.3_eV_of_the_conduction_band_bottom_percent": {"Mo 4d": 66, "O 2p": 28, "the rest": 6}, "shares_of_the_highest_filled_state_percent": {"O 2p": 49, "Mo 4d": 46, "the rest": 5}, "shares_of_the_lowest_empty_state_percent": {"Mo 4d": 67, "O 2p": 26, "the rest": 8}}, "ground_state": {"method": "r²SCAN+U", "program": "our DFT code", "energy_above_hull_meV_per_atom": 30, "magnetic_order": "antiferromagnetic"}, "notes_on_the_results": {"notes": ["The remaining notes are on the crystal's structure and ground state.", "The electrons with a U may settle in several states, and this is the lowest that a search found in this cell."]}, "run_times": {"this_property": ["Our DFT code, r²SCAN+U single point with density of states (24 atoms, 108 k-points, 1,014-point k-mesh for the density of states, spin-polarised): 70 s on 16 vCPUs (Intel Xeon)."]}}